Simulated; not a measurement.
{"formula": "SrAu4Al8Si", "space_group": "I4/mmm", "property": "optical response and colour of a metal", "method": {"name": "r²SCAN", "program": "dft", "known_error": "In our tests on 21 metals, its reflectance near 633 nm missed the measured one by 4 percentage points in the median, but by 19 to 28 in copper, TiN and AuAl₂, and in an earlier test by 38 in VN."}, "notes": ["The spectrum is that of independent particles, without local fields or spin–orbit coupling. The free electrons' damping isn't calculated, but taken as 0.1 eV. The transitions between bands are smeared by 0.1 eV, and their lifetimes, which would smooth peaks and dips, are left out.", "A reflectance is a flat surface's at normal incidence, and the colour is that of its mirror reflection in daylight. They and ε are means over polarisations. The film is free-standing and has that mean ε, and the sunlight is AM1.5G. The sphere is far smaller than the wavelength, and a value for a range is a mean over photon energy. The dip is the lowest clear local minimum from 390 to 750 nm, and its place is only rough.", "r²SCAN puts the filled d bands of Au too high, so any transitions from them begin too low, in a true metal by some tenths of an eV.", "The lowest plasmon is taken as the first energy at which ε₁ rises through zero with an ε₂ under 2, or under 5 if that zero is sharp. The strongest peak of energy loss can lie far higher. Over 8 eV ε₁ often grazes zero, so the plasmon can be many eV wide, and another zero could have counted. Its energy hasn't been tested against measurement."], "structure": {"cell": {"a": 6.052, "c": 28.787}, "sites": [["Sr", "4d", 0, 0.5, 0.25], ["Au", "2a", 0, 0, 0], ["Au", "2b", 0, 0, 0.5], ["Au", "4e", 0, 0, 0.206], ["Au", "8g", 0, 0.5, 0.1035], ["Al", "16m", 0.2496, 0.2496, 0.1544], ["Al", "16m", 0.2493, 0.2493, 0.4482], ["Si", "4e", 0, 0, 0.2942]], "relaxed_in": "r²SCAN", "starting_structure": "a guess, made by putting other elements into another crystal's structure, and relaxing or resizing it with learned potentials"}, "values": {"unscreened_plasma_energy_of_free_electrons_eV": 4.36, "least_unscreened_plasma_energy_over_polarisations_eV": 2.77, "polarisation_of_plasmon_and_onset": "across c", "lowest_plasmon_eV": 14.94, "interband_onset_eV": null, "reflectance_percent": {"450 nm": 43, "550 nm": 35, "633 nm": 37, "650 nm": 41}, "permittivity_at_633_nm": {"ε1": -0.12, "ε2": 7.3}, "dip_in_reflectance": {"wavelength_nm": 570, "reflectance_percent": 34}, "interband_ε2": {"0.5 eV": 112, "0.75 eV": 60, "1 eV": 28, "1.25 eV": 15, "1.5 eV": 8.8, "2 eV": 7.4, "3 eV": 16, "5 eV": 6.6}, "plasmonic_quality_−ε1/ε2_at_633_nm": 0.02, "colour_CIELAB": {"L*": 66, "a*": 5, "b*": -8, "C*": 9}, "sunlight_absorbed_by_an_opaque_piece_percent": 39, "daylight_through_a_10_nm_film_percent": 44, "width_of_hyperbolic_range_eV": 0.0, "absorption_of_a_small_sphere_in_water_um2_per_um3": {"400 to 700 nm": 18, "700 to 1350 nm": 7.0}, "mean_interband_ε2_from_800_to_2500_nm": 39}, "ground_state": {"method": "r²SCAN", "program": "dft", "energy_above_hull_meV_per_atom": 0, "magnetic_order": "none"}, "notes_on_the_results": {"notes": ["The free electrons' plasma energy is 4.36 eV (5.0 across c and 2.8 along c). The plasmon is given for light polarised across c, where the crystal conducts best. That polarisation's ε₁ first rises through zero at 1.95 eV, but with an ε₂ of 8.3 that is too damped to count as a plasmon. The lowest zero that is sharp, or has little loss, is the plasmon at 14.94 eV.", "Up to 8 eV, the mean ε₂ of the transitions between bands has a local peak of 19 at 3.4 eV. For light polarised across c, the ε₂ of the transitions between bands is already over 1 at 0.3 eV, the lowest energy that is looked at, so no onset is given. A clear window, in which it stays under 1 just above the plasmon, is looked for only where the plasmon lies under 5 eV.", "At 633 nm, depending on the polarisation, it reflects 39% across c and 34% along c, a contrast of 5 points.", "Between 0.5 and 5 eV, a small sphere of it in water absorbs with its most prominent peak at 1.84 eV, where its cross-section for each volume is 31 μm² per μm³ and ε is −4.0 + 4.9i for the polarisation that absorbs most. By 5 eV that cross-section has risen further, to 72. The sphere's plasmon needs ε₁ near −3.5 and a small ε₂.", "From 0.3 eV, the lowest energy that is looked at, to 0.56 eV, ε₁ is negative for one polarisation and positive for another. But to count as hyperbolic it has to be larger in size than ε₂ in both, and no such range is 0.05 eV wide. Within that stretch it comes nearest at 0.36 eV, where ε is −220 + 205i across c and 51 + 154i along c."]}, "run_times": {"this_property": ["r²SCAN single point with independent-particle optics (28 atoms, 147 k-points, 278 bands, k·p interpolation between the k-points): 1.8 min on 16 vCPUs (Intel Xeon)."]}}